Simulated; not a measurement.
{"film": "amorphous In–Ga oxide (In:Ga = 2:1)", "defect": "an oxygen vacancy", "method": "Plane-wave PAW DFT in VASP 6.6.1, with the potentials In_d, Ga_d_GW, Zn, O and H, at 450 eV, in a periodic amorphous cell of about 72 metal atoms, made self-consistent at the one k-point (¼, ¼, ¼). Each run begins with a rough one in PBEsol, which in a charged cell gives a BRMIX warning, as it starts from neutral atoms. Every run is a single point at a structure that r²SCAN relaxed in our DFT code, in a cell that a learned potential had quenched. A defect's structure is a minimum from a search about one site. It needn't be the lowest there, nor its charge the stable one. The cell has one defect for about 100 O, and a uniform background cancels any charge. Its O are matched to the perfect film's by the least movement, which also names any vacant site, and a distance from the defect is from the nearest of that site and its H. The O K edge is the absorption of X-rays by one O's 1s electron, in the dipole approximation, as the mean of three polarisations. The cell is made self-consistent, without spin, with a whole 1s electron or half of one taken from that O and from the cell, in the meta-GGA r²SCAN or LAK. With that density held, the empty levels are found at four special k-points. A line's energy is its level, plus the cost in total energy of the whole hole in the same functional, plus one constant for each method, which puts crystalline ZnO's highest peak at 537.6 eV, the median of seven published spectra, which span 1.1 eV. Lines are Gaussians, 1 eV wide at half height, and there are no vibrations or excitations of a second electron. Everything is for 528 to 548 eV. The edge is where the cross-section first reaches 0.25 Mb, the mean energy is weighted by it, and a peak is a maximum that stands out by 3% of the highest. An initial-state shift is the depth of r²SCAN's 1s level with no hole, less the mean in the perfect cell. For that, the levels of the half of the atoms that lie furthest from the defect are aligned with the perfect cell's. The O is the hydroxyl's, or at a vacancy the one within 4 Å whose level the vacancy changes most, up or down. It's compared with the O at the same site of the perfect film. A film's spectrum would be the mean over all its O. In, Ga and Zn count as bonded to O within 2.65, 2.35 and 2.5 Å, and to H within 2.45, 2.2 and 2.25, and H to O within 1.3. Sites with no such form, which can be most of them, give no value. Two sites that lead to one form count once, and a quantity is over those that have it in all its methods.", "film's_making": "The film is modelled by 8 cubic, periodic and stoichiometric cells of 180 atoms, with no surface and no hydrogen of their own. A learned potential cooled each from a melt, at 10 K/ps from 1,900 to 700 K, at no pressure. r²SCAN relaxed the cells to zero pressure, though a cube keeps a shear stress of about 1 GPa, and aged them: it put a vacancy (neutral, and +2) or a proton at each O, or a hydride beside each metal atom, relaxed, undid that and relaxed again, and kept any form that was over 0.04 eV lower with no O–O or metal–metal bond. A wider search can still find lower ones. A sputtered or ALD film isn't made so, and its structure may differ.", "known_errors": "At three sites in r²SCAN with a whole hole, a 3×3×3 mesh in place of the four k-points changed the cross-section by 1% on average, and moved the edge and peaks by at most 0.1 eV, though a faint peak can come or go. No larger cell was tried, and no second code has repeated a spectrum.", "lab_check": "Six measured peaks of crystalline β-Ga₂O₃, In₂O₃ and Mg(OH)₂ were compared with our nearest ones. On the scale that we had fixed beforehand, from the highest peaks of ZnO and MgO, r²SCAN's with a whole hole were 1.0 eV off on average, or 30% of the peaks' spacing, which misses our bar of 15%. That matched different peaks of MgO, so after seeing the spectra we set the scale here on ZnO alone. On it the miss is 0.5 eV (15%) with a whole hole in either functional, which is no fresh test. Half a hole does as well on the oxides, but gives no separate first peak in the hydroxide. The heights weren't checked, and we found no measured spectrum of a film like these or of a defect.", "summary_of": "O K edges", "density_g/cm³": 6.44, "cells": 8, "the change from the perfect film in the edge of the most changed O within 4 Å at charge +2, in eV": {"values": 35, "how_many_of_those_are_of_a_form_that": {"leaves a lasting rearrangement of the film": 12, "relaxes to another structure in HSE06": 2, "lies over another that a wider search found at its site": 9}, "mean": {"r²SCAN, whole hole": -0.1, "r²SCAN, half a hole": -0.12, "LAK, whole hole": -0.15}, "standard_deviation": {"r²SCAN, whole hole": 0.44, "r²SCAN, half a hole": 0.47, "LAK, whole hole": 0.46}, "least": {"r²SCAN, whole hole": -1.03, "r²SCAN, half a hole": -1.15, "LAK, whole hole": -1.04}, "most": {"r²SCAN, whole hole": 0.8, "r²SCAN, half a hole": 1.11, "LAK, whole hole": 0.69}, "mean_by_the_atom's_neighbours,_or_for_a_hydroxyl's_H_by_its_O's": {"In2Ga (11 values)": {"r²SCAN, whole hole": -0.25, "r²SCAN, half a hole": -0.27, "LAK, whole hole": -0.3}, "In2Ga2 (7 values)": {"r²SCAN, whole hole": -0.03, "r²SCAN, half a hole": -0.07, "LAK, whole hole": -0.09}, "In3 (5 values)": {"r²SCAN, whole hole": -0.39, "r²SCAN, half a hole": -0.44, "LAK, whole hole": -0.41}, "In3Ga (6 values)": {"r²SCAN, whole hole": 0.06, "r²SCAN, half a hole": 0.01, "LAK, whole hole": 0.04}, "InGa2 (4 values)": {"r²SCAN, whole hole": 0.19, "r²SCAN, half a hole": 0.3, "LAK, whole hole": 0.13}}}, "the change from the perfect film in the edge of the most changed O within 4 Å at charge 0, in eV": {"values": 29, "how_many_of_those_are_of_a_form_that": {"leaves a lasting rearrangement of the film": 5, "is shallow in r²SCAN, and may ionise in a larger cell": 8, "relaxes to another structure in HSE06": 2}, "mean": {"r²SCAN, whole hole": -0.2, "r²SCAN, half a hole": -0.3, "LAK, whole hole": -0.22}, "standard_deviation": {"r²SCAN, whole hole": 0.37, "r²SCAN, half a hole": 0.4, "LAK, whole hole": 0.39}, "least": {"r²SCAN, whole hole": -0.81, "r²SCAN, half a hole": -0.89, "LAK, whole hole": -0.86}, "most": {"LAK, whole hole": 0.6}, "mean_by_the_atom's_neighbours,_or_for_a_hydroxyl's_H_by_its_O's": {"In2Ga (4 values)": {"r²SCAN, whole hole": -0.43, "r²SCAN, half a hole": -0.58, "LAK, whole hole": -0.45}, "In2Ga2 (6 values)": {"r²SCAN, whole hole": -0.12, "r²SCAN, half a hole": -0.21, "LAK, whole hole": -0.13}, "In3Ga (8 values)": {"r²SCAN, whole hole": -0.34, "r²SCAN, half a hole": -0.46, "LAK, whole hole": -0.35}, "In4 (3 values)": {"r²SCAN, whole hole": -0.29, "r²SCAN, half a hole": -0.35, "LAK, whole hole": -0.3}, "InGa2 (5 values)": {"r²SCAN, whole hole": 0.16, "r²SCAN, half a hole": 0.07, "LAK, whole hole": 0.16}}}, "the change from the perfect film in the mean energy of the most changed O within 4 Å at charge +2, in eV": {"values": 35, "how_many_of_those_are_of_a_form_that": {"leaves a lasting rearrangement of the film": 12, "relaxes to another structure in HSE06": 2, "lies over another that a wider search found at its site": 9}, "mean": {"r²SCAN, whole hole": -0.12, "r²SCAN, half a hole": -0.17, "LAK, whole hole": -0.14}, "standard_deviation": {"r²SCAN, whole hole": 0.32, "LAK, whole hole": 0.32}, "least": {"r²SCAN, whole hole": -0.95, "r²SCAN, half a hole": -1.04, "LAK, whole hole": -0.96}, "most": {"r²SCAN, whole hole": 0.43, "r²SCAN, half a hole": 0.4, "LAK, whole hole": 0.4}, "mean_by_the_atom's_neighbours,_or_for_a_hydroxyl's_H_by_its_O's": {"In2Ga (11 values)": {"r²SCAN, whole hole": -0.1, "r²SCAN, half a hole": -0.15, "LAK, whole hole": -0.12}, "In2Ga2 (7 values)": {"r²SCAN, whole hole": -0.12, "r²SCAN, half a hole": -0.2, "LAK, whole hole": -0.14}, "In3 (5 values)": {"r²SCAN, whole hole": -0.02, "r²SCAN, half a hole": -0.06, "LAK, whole hole": -0.05}, "In3Ga (6 values)": {"r²SCAN, half a hole": -0.36, "LAK, whole hole": -0.34}, "InGa2 (4 values)": {"r²SCAN, whole hole": 0.14, "r²SCAN, half a hole": 0.12, "LAK, whole hole": 0.1}}}, "the change from the perfect film in the mean energy of the most changed O within 4 Å at charge 0, in eV": {"values": 29, "how_many_of_those_are_of_a_form_that": {"leaves a lasting rearrangement of the film": 5, "is shallow in r²SCAN, and may ionise in a larger cell": 8, "relaxes to another structure in HSE06": 2}, "mean": {"r²SCAN, whole hole": -0.08, "r²SCAN, half a hole": -0.17, "LAK, whole hole": -0.08}, "standard_deviation": {"r²SCAN, whole hole": 0.16, "r²SCAN, half a hole": 0.19, "LAK, whole hole": 0.16}, "most": {"r²SCAN, whole hole": 0.2, "r²SCAN, half a hole": 0.24, "LAK, whole hole": 0.19}, "mean_by_the_atom's_neighbours,_or_for_a_hydroxyl's_H_by_its_O's": {"In2Ga (4 values)": {"r²SCAN, whole hole": -0.02, "r²SCAN, half a hole": -0.16, "LAK, whole hole": -0.01}, "In2Ga2 (6 values)": {"r²SCAN, whole hole": -0.07, "r²SCAN, half a hole": -0.16, "LAK, whole hole": -0.08}, "In3Ga (8 values)": {"r²SCAN, whole hole": -0.08, "r²SCAN, half a hole": -0.19, "LAK, whole hole": -0.08}, "In4 (3 values)": {"r²SCAN, whole hole": -0.15, "r²SCAN, half a hole": -0.25, "LAK, whole hole": -0.14}, "InGa2 (5 values)": {"r²SCAN, whole hole": -0.14, "r²SCAN, half a hole": -0.2, "LAK, whole hole": -0.15}}}, "the edge of the most changed O within 4 Å at charge +2, in eV": {"values": 35, "how_many_of_those_are_of_a_form_that": {"leaves a lasting rearrangement of the film": 12, "relaxes to another structure in HSE06": 2, "lies over another that a wider search found at its site": 9}, "mean": {"r²SCAN, whole hole": 531.71, "r²SCAN, half a hole": 531.61, "LAK, whole hole": 531.64}, "standard_deviation": {"r²SCAN, half a hole": 0.56, "LAK, whole hole": 0.51}, "least": {"r²SCAN, whole hole": 530.73, "r²SCAN, half a hole": 530.58, "LAK, whole hole": 530.6}, "most": {"r²SCAN, whole hole": 532.57, "r²SCAN, half a hole": 532.58, "LAK, whole hole": 532.51}, "mean_by_the_atom's_neighbours,_or_for_a_hydroxyl's_H_by_its_O's": {"In2Ga (11 values)": {"r²SCAN, whole hole": 531.59, "r²SCAN, half a hole": 531.47, "LAK, whole hole": 531.53}, "In2Ga2 (7 values)": {"r²SCAN, whole hole": 532.01, "r²SCAN, half a hole": 531.92, "LAK, whole hole": 531.93}, "In3 (5 values)": {"r²SCAN, whole hole": 531.3, "r²SCAN, half a hole": 531.1, "LAK, whole hole": 531.23}, "In3Ga (6 values)": {"r²SCAN, whole hole": 531.6, "r²SCAN, half a hole": 531.48, "LAK, whole hole": 531.53}, "InGa2 (4 values)": {"r²SCAN, whole hole": 532.31, "r²SCAN, half a hole": 532.42, "LAK, whole hole": 532.22}}}, "the edge of the most changed O within 4 Å at charge 0, in eV": {"values": 29, "how_many_of_those_are_of_a_form_that": {"leaves a lasting rearrangement of the film": 5, "is shallow in r²SCAN, and may ionise in a larger cell": 8, "relaxes to another structure in HSE06": 2}, "mean": {"r²SCAN, whole hole": 531.61, "r²SCAN, half a hole": 531.45, "LAK, whole hole": 531.57}, "standard_deviation": {"r²SCAN, whole hole": 0.46, "r²SCAN, half a hole": 0.52, "LAK, whole hole": 0.47}, "least": {"r²SCAN, whole hole": 530.94, "r²SCAN, half a hole": 530.72, "LAK, whole hole": 530.89}, "most": {"r²SCAN, whole hole": 532.77, "r²SCAN, half a hole": 532.81, "LAK, whole hole": 532.77}, "mean_by_the_atom's_neighbours,_or_for_a_hydroxyl's_H_by_its_O's": {"In2Ga (4 values)": {"r²SCAN, whole hole": 531.25, "r²SCAN, half a hole": 531.06, "LAK, whole hole": 531.19}, "In2Ga2 (6 values)": {"r²SCAN, whole hole": 531.89, "r²SCAN, half a hole": 531.76, "LAK, whole hole": 531.84}, "In3Ga (8 values)": {"r²SCAN, whole hole": 531.55, "r²SCAN, half a hole": 531.3, "LAK, whole hole": 531.5}, "In4 (3 values)": {"r²SCAN, whole hole": 531.19, "r²SCAN, half a hole": 531.01, "LAK, whole hole": 531.14}, "InGa2 (5 values)": {"r²SCAN, whole hole": 532.13, "r²SCAN, half a hole": 532.02, "LAK, whole hole": 532.09}}}, "the mean energy of the most changed O within 4 Å at charge +2, in eV": {"values": 35, "how_many_of_those_are_of_a_form_that": {"leaves a lasting rearrangement of the film": 12, "relaxes to another structure in HSE06": 2, "lies over another that a wider search found at its site": 9}, "mean": {"r²SCAN, whole hole": 538.49, "r²SCAN, half a hole": 538.67, "LAK, whole hole": 538.46}, "standard_deviation": {"r²SCAN, whole hole": 0.27, "r²SCAN, half a hole": 0.35, "LAK, whole hole": 0.27}, "least": {"r²SCAN, whole hole": 537.92, "r²SCAN, half a hole": 537.95, "LAK, whole hole": 537.91}, "mean_by_the_atom's_neighbours,_or_for_a_hydroxyl's_H_by_its_O's": {"In2Ga (11 values)": {"r²SCAN, whole hole": 538.48, "r²SCAN, half a hole": 538.67, "LAK, whole hole": 538.45}, "In2Ga2 (7 values)": {"r²SCAN, whole hole": 538.69, "r²SCAN, half a hole": 538.93, "LAK, whole hole": 538.67}, "In3 (5 values)": {"r²SCAN, whole hole": 538.3, "r²SCAN, half a hole": 538.35, "LAK, whole hole": 538.25}, "In3Ga (6 values)": {"r²SCAN, whole hole": 538.31, "r²SCAN, half a hole": 538.47, "LAK, whole hole": 538.29}, "InGa2 (4 values)": {"r²SCAN, whole hole": 538.82, "r²SCAN, half a hole": 539.16, "LAK, whole hole": 538.77}}}, "the mean energy of the most changed O within 4 Å at charge 0, in eV": {"values": 29, "how_many_of_those_are_of_a_form_that": {"leaves a lasting rearrangement of the film": 5, "is shallow in r²SCAN, and may ionise in a larger cell": 8, "relaxes to another structure in HSE06": 2}, "mean": {"r²SCAN, whole hole": 538.43, "r²SCAN, half a hole": 538.56, "LAK, whole hole": 538.41}, "standard_deviation": {"r²SCAN, whole hole": 0.29, "r²SCAN, half a hole": 0.39, "LAK, whole hole": 0.3}, "mean_by_the_atom's_neighbours,_or_for_a_hydroxyl's_H_by_its_O's": {"In2Ga (4 values)": {"r²SCAN, whole hole": 538.49, "r²SCAN, half a hole": 538.61, "LAK, whole hole": 538.47}, "In2Ga2 (6 values)": {"r²SCAN, whole hole": 538.59, "r²SCAN, half a hole": 538.8, "LAK, whole hole": 538.59}, "In3Ga (8 values)": {"r²SCAN, whole hole": 538.35, "r²SCAN, half a hole": 538.42, "LAK, whole hole": 538.33}, "In4 (3 values)": {"r²SCAN, whole hole": 537.88, "r²SCAN, half a hole": 537.86, "LAK, whole hole": 537.85}, "InGa2 (5 values)": {"r²SCAN, whole hole": 538.7, "LAK, whole hole": 538.69}}}}